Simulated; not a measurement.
{"formula": "La3NiAl", "space_group": "P4_2/mnm", "property": "plasma frequency and Fermi velocity", "method": {"name": "r²SCAN", "program": "The DFT code and BoltzTraP2 26.3.1", "known_error": "In our tests on 28 metals, its plasma frequencies missed the measured ones by 13% in the median and were mostly too high, most of all in the magnets Fe and FeSn, at 1.7 and 2.6 times the measured."}, "notes": ["BoltzTraP2 interpolated the bands from 686 irreducible k-points. The sums over the Fermi surface are at 300 K, without spin–orbit coupling. The plasma frequency is Drude's, unscreened. All electrons are taken to have one mean free path λ, which isn't calculated. Correlations that make electrons heavier are left out.", "These are the figures of the magnetic order that is given, and can change much with that order."], "caution": "The crystal's structure or ground state is in some doubt; see the notes after the results.", "values": {"plasma_frequency_eV": 2.28, "rms_fermi_velocity_1e5_m_per_s": 2.57, "resistivity_times_mean_free_path_1e-16_ohm_m2": 26.2, "lowest_plasma_frequency_eV": 2.08, "highest_plasma_frequency_eV": 2.38, "resistivity_times_mean_free_path_along_best_axis_1e-16_ohm_m2": 24.4, "resistivity_times_mean_free_path_along_worst_axis_1e-16_ohm_m2": 30.7, "spin_polarisation_of_current_percent": 5}, "structure": {"cell": {"a": 10.87, "c": 4.604}, "sites": [["La", "4f", 0.108, 0.108, 0], ["La", "8i", 0.1829, 0.4829, 0], ["Ni", "4f", 0.4169, 0.4169, 0], ["Al", "4g", 0.1884, 0.8116, 0]], "relaxed_in": "r²SCAN", "starting_structure": "a calculated one from the Alexandria database"}, "ground_state": {"method": "r²SCAN", "program": "dft", "energy_above_hull_meV_per_atom": 63, "magnetic_order": "ferromagnetic", "kind_of_order_is_decided_in_this_method": false}, "notes_on_the_results": {"notes": ["The plasma frequency is 2.38 eV in the ab plane and 2.08 along c, with a root mean square of 2.28.", "The resistivity times λ is 24.4 × 10⁻¹⁶ Ω m² in the ab plane and 30.7 along c, with a harmonic mean of 26.2.", "The mean plasma frequency is 1.66 eV for the majority spin and 1.57 eV for the minority spin, which add in squares. In these sums the two spins have 0.51 and 0.30 states per eV and atom, with root-mean-square velocities of 2.36 and 2.91 × 10⁵ m/s. With one relaxation time, the current's spin polarisation is 5%, in favour of the majority spin.", "The remaining notes are on the crystal's structure and ground state.", "DFT often gives a metal weak moments that the real one lacks, so this one's may not be real."]}, "run_times": {"this_property": ["r²SCAN single point with band energies, 10 runs (20 atoms, 192 k-points, spin-polarised): from 1.7 min (bands at 54 k-points) to 5.8 min (bands at 320 k-points) on 16 vCPUs, summing to 35 min.", "BoltzTraP2, band interpolation and Boltzmann transport, 5 runs (20 atoms): from 3 s (26 bands, 24 irreducible k-points) to 15 s (30 bands, 686 irreducible k-points) on 4 vCPUs (AMD EPYC), summing to 36 s.", "Together these used 9.3 vCPU-hours."]}}